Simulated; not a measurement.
{"formula": "Ta4W2Al3C3", "space_group": "C2/c", "property": "Bader charges", "method": {"name": "r²SCAN, with Bader's analysis of the density", "program": "our DFT code", "known_error": "In our tests on over 100 crystals, our DFT code's and VASP's mean charges of an element differed by 0.01 e in the median, and by about 0.3 e at most, in perchlorates, where our DFT code's match a calculation with all the electrons."}, "notes": ["A Bader charge is not an oxidation state: in a salt it's usually smaller, and in an alloy it also counts how the atoms share the space.", "Our own script averages the atoms' charges, and gives any maximum of the density on a bond between two like atoms of a non-metal or metalloid to those atoms.", "Electrons between the atoms, as in an electride, count as an atom's unless the density has a maximum there.", "The values leave out spin–orbit coupling."], "values": {"mean_charges_e": {"Ta": 1.09, "W": -0.01, "Al": 0.39, "C": -1.84}, "mean_basin_volumes_Å3": {"Ta": 14.7, "W": 18.2, "Al": 13.7, "C": 10.0}}, "structure": {"cell": {"a": 9.165, "b": 5.291, "c": 14.055, "beta": 102.59}, "sites": [["Ta", "8f", 0.114, 0.0838, 0.0921], ["Ta", "8f", 0.2196, 0.0833, 0.4078], ["W", "8f", 0.054, 0.417, 0.9131], ["Al", "4e", 0, 0.892, 0.25], ["Al", "8f", 0.1543, 0.4292, 0.2501], ["C", "4c", 0.25, 0.25, 0], ["C", "8f", 0.0841, 0.2479, 0.5]], "relaxed_in": "r²SCAN", "starting_structure": "a calculated one from the Open Quantum Materials Database"}, "ground_state": {"method": "r²SCAN", "program": "our DFT code", "energy_above_hull_meV_per_atom": 87, "magnetic_order": "none"}, "run_times": {"this_property": ["Our DFT code, r²SCAN single point with Bader charges (24 atoms, 288 k-points): 26 s on 16 vCPUs (AMD EPYC)."]}}